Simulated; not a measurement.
{"formula": "Tb5Ni2In4", "space_group": "Pbam", "property": "relaxed structure and formation energy", "method": {"name": "r²SCAN", "program": "our DFT code", "known_error": "On compounds of trivalent lanthanides with 4f in the core in our tests, it missed measured volumes by 1.5% and five formation enthalpies by 0.1 eV per atom on average. Its competing phases and elements may have used any of our builds. Put on one zero, their energies agreed within 0.13 meV per atom in nine of ten, but about one magnetic run in fifty ended in another state."}, "notes": ["A learned potential took the relaxation's first steps, and DFT finished it. No distortion of lower symmetry was looked for, except any that an order of spins or orbitals brings, so the crystal may be unstable against one.", "The hull is built from a list of measured and predicted phases of these elements, in the same method. Most of those were relaxed by a learned potential and then loosely by DFT, which in a few left the potential's cell as it was.", "The states at the Fermi level are averaged over about 0.1 eV.", "A label such as Tb1 counts that element's sites, in the structure's order.", "Our list of phases has no other structure of this formula, so none was compared.", "Tb is calculated as trivalent, with its 4f electrons held in the core, so their moment and levels are left out. Its PAW file is pslibrary's, regenerated with an added f projector that was set by agreement with VASP.", "Holding 4f in the core leaves false steps in formation energy from one lanthanide to the next. The energy above the hull mostly cancels these steps. A frozen 4f shell overstates the lanthanides' contraction."], "values": {"formation_energy_eV_per_atom": -0.62, "energy_above_hull_meV_per_atom": 3, "band_gap_eV": 0.0, "states_at_fermi_level_per_eV_per_atom": 0.65, "unenhanced_sommerfeld_coefficient_mJ_per_K2_per_mol_of_atoms": 1.53, "density_g_per_cm3": 8.87, "volume_Å3_per_atom": 23.33, "magnetic_order_without_4f_moments": "none", "list_of_orders": [{"order": "parallel spins", "energy_meV_per_magnetic_atom": -2.4}, {"order": "no moments", "energy_meV_per_magnetic_atom": 0}], "dimensions_of_bonding": 3, "is_polar": false, "nearest_neighbours_Å": {"Tb–Ni": 2.75, "Ni–In": 2.83, "Tb–In": 3.16}, "neighbours": {"Tb1": "8 In (4 at 3.20 and 4 at 3.31 Å) and 4 Tb (2 at 3.43 and 2 at 3.60 Å) [cuboctahedron]", "Tb2": "2 Ni at 2.75 Å (82° apart), 6 In (2 at 3.16, 2 at 3.29 and 2 at 3.44 Å) and 5 Tb at 3.43 to 3.63 Å", "Tb3": "4 Ni (2 at 2.89 and 2 at 2.92 Å), 6 In (2 at 3.23, 2 at 3.28 and 2 at 3.34 Å) and 3 Tb (1 at 3.56 and 2 at 3.60 Å)", "Ni": "6 Tb (2 at 2.75, 2 at 2.89 and 2 at 2.92 Å) and 3 In (1 at 2.83, 1 at 2.89 and 1 at 3.32 Å)", "In1": "2 Ni at 2.83 and 3.32 Å, 8 Tb at 3.23 to 3.34 Å and 3 In (1 at 3.23 and 2 at 3.60 Å)", "In2": "1 Ni at 2.89 Å, 8 Tb at 3.16 to 3.44 Å and 3 In (1 at 3.23 and 2 at 3.60 Å) [distorted anticuboctahedron]"}, "shortest_distances_of_other_pairs_Å": {"Ni–Ni": 3.6}, "lowest_mixture_of_other_formulas": [{"formula": "Tb11Ni4In9", "space_group": "Cmmm", "share_of_atoms": 0.935, "formation_energy_eV_per_atom": -0.628, "structure_is_from": "the Materials Project"}, {"formula": "Tb2Ni2In", "space_group": "Cmmm", "share_of_atoms": 0.065, "formation_energy_eV_per_atom": -0.56, "structure_is_from": "the Materials Project"}], "energy_above_that_mixture_meV_per_atom": 3}, "structure": {"cell": {"a": 7.952, "b": 17.916, "c": 3.603}, "sites": [["Tb", "2a", 0, 0, 0], ["Tb", "4g", 0.116, 0.4127, 0], ["Tb", "4g", 0.2456, 0.2225, 0], ["Ni", "4h", 0.0232, 0.3046, 0.5], ["In", "4h", 0.0706, 0.8479, 0.5], ["In", "4h", 0.2077, 0.5709, 0.5]], "relaxed_in": "r²SCAN", "before_relaxation": {"source": "a calculated one from the Materials Project", "space_group": "Pbam", "cell": {"a": 8.091, "b": 18.103, "c": 3.597}, "sites": [["Tb", "2a", 0, 0, 0], ["Tb", "4g", 0.118, 0.4124, 0], ["Tb", "4g", 0.2462, 0.2219, 0], ["Ni", "4h", 0.0238, 0.3041, 0.5], ["In", "4h", 0.0709, 0.8478, 0.5], ["In", "4h", 0.2057, 0.57, 0.5]]}}, "measured": ["The measured Curie temperature of its Tb atoms is 125 K (quoted by Baran et al., Journal of Alloys and Compounds, 2021). The calculation holds the 4f electrons of Tb in the core, and so leaves out their moments."], "notes_on_the_results": {"notes": ["The formation energy is relative to hcp Tb (taken without spin, though weak 5d moments would lower that metal by about 20 meV per atom in r²SCAN with 4f frozen), ferromagnetic fcc Ni and tetragonal In.", "The relaxed crystal is itself among the listed phases, one from the Materials Project, and the Materials Project or the COD lists a sample in its space group.", "This is the lowest state found from seven collinear starts. The list's distances and energies, per magnetic atom, are from rougher runs with fewer k-points, on the structure relaxed from parallel spins. The differences below zero are too small for those runs to tell, and the lowest had no final run. The atoms that count as magnetic here are 1/5 of the Tb."]}, "run_times": {"relaxation_and_ground_state": ["The learned potential PET-OMat, first guess at the structure, which DFT may not use (22 atoms): 8 s on 4 vCPUs (AMD EPYC).", "Our DFT code, r²SCAN single point (22 atoms, 20 k-points, spin-polarised): 57 s on 4 vCPUs (AMD EPYC).", "Our DFT code, r²SCAN single point, 9 runs: from 13 s (22 atoms, 96 k-points, light settings) to 3.9 min (44 atoms, 48 k-points, spin-polarised, light settings) on 16 vCPUs (AMD EPYC), summing to 8.7 min.", "Our DFT code, r²SCAN relaxation (22 atoms, 96 k-points, 4 steps): 32 s on 16 vCPUs (AMD EPYC).", "Our DFT code, r²SCAN single point with band energies (22 atoms, 96 k-points, bands at 118 k-points): 32 s on 16 vCPUs (AMD EPYC).", "Together these used 2.7 vCPU-hours."]}}